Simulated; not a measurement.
{"formula": "La4Ti5Te3O24", "space_group": "P1", "property": "electric field gradients and quadrupole couplings", "method": {"name": "r²SCAN", "program": "dft", "known_error": "In our tests on 74 crystals, 83 quadrupole couplings of various elements lay typically 10% from the measured ones, and within 25% four times in five, though small ones can be far off."}, "notes": ["The gradients are for atoms at rest. Vzz is the tensor's principal value of largest size. A coupling is the size of eQVzz/h, for the isotope's tabulated quadrupole moment Q (Stone, IAEA, INDC(NDS)-0833, 2021). A site's number counts its element's sites in the structure's order.", "Spin–orbit coupling is left out, which can move the gradients at and beside Te. In our tests it moved some heavy elements' by next to nothing, and Bi's in Bi₂Se₃ by over half.", "The remaining notes are on the crystal's structure and ground state.", "The gap in r²SCAN is typically 20 to 30% too narrow, by our tests."], "caution": "Some of these results are doubtful; see the notes after them.", "values": {"sites": {"La1": {"Vzz_1e21_V_per_m2": 5.5, "asymmetry": 0.93, "Vzz_axis": "towards a neighbouring O", "isotope": "139La", "quadrupole_coupling_size_MHz": 27.4, "highest_NQR_line_MHz": 5.33}, "La2": {"Vzz_1e21_V_per_m2": -7.4, "asymmetry": 0.95, "Vzz_axis": "at 18° to its shortest bond (to O)", "isotope": "139La", "quadrupole_coupling_size_MHz": 36.9, "highest_NQR_line_MHz": 7.13}, "La3": {"Vzz_1e21_V_per_m2": 7.81, "asymmetry": 0.88, "Vzz_axis": "at 75° to its shortest bond (to O)", "isotope": "139La", "quadrupole_coupling_size_MHz": 38.9, "highest_NQR_line_MHz": 7.64}, "La4": {"Vzz_1e21_V_per_m2": -10.0, "asymmetry": 0.44, "Vzz_axis": "towards a neighbouring O", "isotope": "139La", "quadrupole_coupling_size_MHz": 49.8, "highest_NQR_line_MHz": 10.5}, "Ti1": {"Vzz_1e21_V_per_m2": -3.04, "asymmetry": 0.79, "isotope": "49Ti", "quadrupole_coupling_size_MHz": 18.2, "highest_NQR_line_MHz": 3.63}, "Ti2": {"Vzz_1e21_V_per_m2": 2.64, "asymmetry": 0.49, "isotope": "49Ti", "quadrupole_coupling_size_MHz": 15.8, "highest_NQR_line_MHz": 3.3}, "Ti3": {"Vzz_1e21_V_per_m2": -3.44, "asymmetry": 0.19, "isotope": "49Ti", "quadrupole_coupling_size_MHz": 20.6, "highest_NQR_line_MHz": 4.39}, "Ti4": {"Vzz_1e21_V_per_m2": -3.93, "asymmetry": 0.41, "isotope": "49Ti", "quadrupole_coupling_size_MHz": 23.5, "highest_NQR_line_MHz": 4.94}, "Ti5": {"Vzz_1e21_V_per_m2": -2.39, "asymmetry": 0.34, "isotope": "49Ti", "quadrupole_coupling_size_MHz": 14.3, "highest_NQR_line_MHz": 3.03}, "Te1": {"Vzz_1e21_V_per_m2": 6.87, "asymmetry": 0.55}, "Te2": {"Vzz_1e21_V_per_m2": 2.44, "asymmetry": 0.43}, "Te3": {"Vzz_1e21_V_per_m2": -32.5, "asymmetry": 0.4}, "O1": {"Vzz_1e21_V_per_m2": 0.95, "asymmetry": 0.48, "isotope": "17O", "quadrupole_coupling_size_MHz": 0.587, "highest_NQR_line_MHz": 0.169}, "O2": {"Vzz_1e21_V_per_m2": 2.69, "asymmetry": 0.68, "isotope": "17O", "quadrupole_coupling_size_MHz": 1.66, "highest_NQR_line_MHz": 0.464}, "O3": {"Vzz_1e21_V_per_m2": 11.3, "asymmetry": 0.38, "isotope": "17O", "quadrupole_coupling_size_MHz": 7.01, "highest_NQR_line_MHz": 2.05}, "O4": {"Vzz_1e21_V_per_m2": 9.01, "asymmetry": 0.08, "isotope": "17O", "quadrupole_coupling_size_MHz": 5.58, "highest_NQR_line_MHz": 1.67}, "O5": {"Vzz_1e21_V_per_m2": 1.96, "asymmetry": 0.5, "isotope": "17O", "quadrupole_coupling_size_MHz": 1.21, "highest_NQR_line_MHz": 0.347}, "O6": {"Vzz_1e21_V_per_m2": 6.4, "asymmetry": 0.57, "isotope": "17O", "quadrupole_coupling_size_MHz": 3.96, "highest_NQR_line_MHz": 1.12}, "O7": {"Vzz_1e21_V_per_m2": 8.62, "asymmetry": 0.37, "isotope": "17O", "quadrupole_coupling_size_MHz": 5.33, "highest_NQR_line_MHz": 1.56}, "O8": {"Vzz_1e21_V_per_m2": 11.2, "asymmetry": 0.16, "isotope": "17O", "quadrupole_coupling_size_MHz": 6.91, "highest_NQR_line_MHz": 2.06}, "O9": {"Vzz_1e21_V_per_m2": 8.42, "asymmetry": 0.29, "isotope": "17O", "quadrupole_coupling_size_MHz": 5.21, "highest_NQR_line_MHz": 1.54}, "O10": {"Vzz_1e21_V_per_m2": 10.2, "asymmetry": 0.41, "isotope": "17O", "quadrupole_coupling_size_MHz": 6.31, "highest_NQR_line_MHz": 1.84}, "O11": {"Vzz_1e21_V_per_m2": 8.58, "asymmetry": 0.16, "isotope": "17O", "quadrupole_coupling_size_MHz": 5.31, "highest_NQR_line_MHz": 1.59}, "O12": {"Vzz_1e21_V_per_m2": 9.46, "asymmetry": 0.4, "isotope": "17O", "quadrupole_coupling_size_MHz": 5.86, "highest_NQR_line_MHz": 1.71}, "O13": {"Vzz_1e21_V_per_m2": 11.4, "asymmetry": 0.37, "isotope": "17O", "quadrupole_coupling_size_MHz": 7.09, "highest_NQR_line_MHz": 2.07}, "O14": {"Vzz_1e21_V_per_m2": 9.5, "asymmetry": 0.18, "isotope": "17O", "quadrupole_coupling_size_MHz": 5.88, "highest_NQR_line_MHz": 1.75}, "O15": {"Vzz_1e21_V_per_m2": 1.12, "asymmetry": 0.74, "isotope": "17O", "quadrupole_coupling_size_MHz": 0.691, "highest_NQR_line_MHz": 0.191}, "O16": {"Vzz_1e21_V_per_m2": 3.28, "asymmetry": 0.49, "isotope": "17O", "quadrupole_coupling_size_MHz": 2.03, "highest_NQR_line_MHz": 0.584}, "O17": {"Vzz_1e21_V_per_m2": 9.97, "asymmetry": 0.28, "isotope": "17O", "quadrupole_coupling_size_MHz": 6.17, "highest_NQR_line_MHz": 1.82}, "O18": {"Vzz_1e21_V_per_m2": 8.39, "asymmetry": 0.31, "isotope": "17O", "quadrupole_coupling_size_MHz": 5.2, "highest_NQR_line_MHz": 1.53}, "O19": {"Vzz_1e21_V_per_m2": 6.81, "asymmetry": 0.25, "isotope": "17O", "quadrupole_coupling_size_MHz": 4.22, "highest_NQR_line_MHz": 1.25}, "O20": {"Vzz_1e21_V_per_m2": 1.18, "asymmetry": 0.42, "isotope": "17O", "quadrupole_coupling_size_MHz": 0.731, "highest_NQR_line_MHz": 0.212}, "O21": {"Vzz_1e21_V_per_m2": -1.41, "asymmetry": 0.17, "isotope": "17O", "quadrupole_coupling_size_MHz": 0.872, "highest_NQR_line_MHz": 0.26}, "O22": {"Vzz_1e21_V_per_m2": -1.71, "asymmetry": 0.31, "isotope": "17O", "quadrupole_coupling_size_MHz": 1.06, "highest_NQR_line_MHz": 0.312}, "O23": {"Vzz_1e21_V_per_m2": 8.04, "asymmetry": 0.04, "isotope": "17O", "quadrupole_coupling_size_MHz": 4.97, "highest_NQR_line_MHz": 1.49}, "O24": {"Vzz_1e21_V_per_m2": 1.46, "asymmetry": 0.39, "isotope": "17O", "quadrupole_coupling_size_MHz": 0.902, "highest_NQR_line_MHz": 0.263}}}, "structure": {"cell": {"a": 7.175, "b": 7.343, "c": 10.601, "alpha": 112.32, "beta": 109.23, "gamma": 91.22}, "sites": [["La", "1a", 0, 0, 0], ["La", "1a", 0.0374, 0.407, 0.4521], ["La", "1a", 0.51, 0.9926, 0.5022], ["La", "1a", 0.5639, 0.408, -0.0386], ["Ti", "1a", 0.1071, 0.5837, 0.1425], ["Ti", "1a", 0.1108, 0.0046, 0.6493], ["Ti", "1a", 0.6049, 0.5199, 0.6227], ["Ti", "1a", 0.6226, 0.0162, 0.167], ["Ti", "1a", 0.9437, 0.8636, 0.3349], ["Te", "1a", 0.442, 0.8446, 0.8251], ["Te", "1a", 0.4239, 0.3779, 0.2903], ["Te", "1a", 0.9618, 0.3713, 0.8039], ["O", "1a", 0.1002, 0.1117, 0.513], ["O", "1a", 0.0748, 0.6809, 1.0062], ["O", "1a", 0.1821, 0.9026, 0.8198], ["O", "1a", 0.1432, 0.3864, 0.249], ["O", "1a", 0.1986, 0.8205, 0.3091], ["O", "1a", 0.2228, 0.2815, 0.8207], ["O", "1a", 0.3528, 0.0995, 0.1526], ["O", "1a", 0.3341, 0.5889, 0.6706], ["O", "1a", 0.3988, -0.0229, 0.6925], ["O", "1a", 0.3797, 0.491, 0.1491], ["O", "1a", 0.4248, 0.2873, 0.4424], ["O", "1a", 0.5052, 0.7616, -0.0136], ["O", "1a", 0.515, 0.629, 0.4567], ["O", "1a", 0.6034, 0.0896, -0.0147], ["O", "1a", 0.6682, 0.9267, 0.3142], ["O", "1a", 0.6289, 0.3608, 0.7312], ["O", "1a", 0.6817, 0.3155, 0.2858], ["O", "1a", 0.6895, 0.7814, 0.7922], ["O", "1a", 0.8679, 0.0792, 0.6767], ["O", "1a", 0.8557, 0.615, 0.1734], ["O", "1a", 0.8987, 0.0298, 0.2109], ["O", "1a", 0.8325, 0.4828, 0.5964], ["O", "1a", 0.9382, 0.3178, 0.9635], ["O", "1a", 0.9902, 0.7647, 0.4844]], "relaxed_in": "r²SCAN", "starting_structure": "a calculated one from the Materials Project"}, "ground_state": {"method": "r²SCAN", "program": "dft", "energy_above_hull_meV_per_atom": 7, "magnetic_order": "none"}, "notes_on_the_results": {"notes": ["Where the asymmetry is near 1, Vzz's sign and axis say little.", "The remaining notes are on the crystal's structure and ground state.", "The crystal's relaxation moved far from the starting structure."]}, "run_times": {"this_property": ["r²SCAN single point with electric field gradients (36 atoms, 84 k-points): 45 s on 16 vCPUs (AMD EPYC)."]}}